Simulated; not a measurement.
{"formula": "CaPuCl6", "space_group": "R-3", "property": "relaxed structure and formation energy", "method": {"name": "r²SCAN+U (U = 1 eV on Pu)", "program": "dft", "known_error": "On 18 oxides and halides of Np and Pu in our tests, each left out of the fit of its elements' energies, it missed measured formation enthalpies by 0.04 eV per atom on average, but, partly against estimated enthalpies, it put some halides 0.05 to 0.27 too low."}, "notes": ["A learned potential took the relaxation's first steps, and DFT finished it. No distortion of lower symmetry was looked for, except any that an order of spins or orbitals brings, so the crystal may be unstable against one.", "The values with spin–orbit coupling rest on a further run, with no atom moved and the spins started along c. All the others leave it out.", "The hull is built from a list of measured and predicted phases of these elements, in the same method. Most of those were relaxed by a learned potential and then loosely by DFT, which in a few left the potential's cell as it was.", "The energies of the metals with a U, and of O₂, F₂ and Cl₂, each have a shift that is fitted to measured formation enthalpies.", "The density takes Pu's mass number as 244.", "The formation energy is relative to fcc Ca, Pu's fitted energy and Cl₂'s fitted energy.", "Our list of phases has no other structure of this formula, so none was compared.", "The moments on plutonium are the spins alone, without the orbital moment, which opposes the spin and is usually as large or larger. The real moments on plutonium, and their order, may be quite different, or they may vanish.", "Plutonium has no stable isotope, so this crystal is radioactive.", "The formation energy isn't corrected for spin–orbit coupling.", "In our tests on NpO₂ and PuO₂, the gap in r²SCAN+U was 0.9 to 1.4 eV too narrow (against the measured gaps in McCleskey et al., J. Appl. Phys. 113, 013515, 2013).", "r²SCAN+U can choose the wrong magnetic order, or give one to a crystal that really has none."], "caution": "Some of these results are doubtful; see the notes after them.", "values": {"formation_energy_eV_per_atom": -2.282, "energy_above_hull_meV_per_atom": 7, "band_gap_eV": 1.5, "gap_is_direct": false, "least_direct_gap_eV": 1.58, "density_g_per_cm3": 3.53, "volume_Å3_per_atom": 29.2, "magnetic_order": "ferromagnetic", "kind_of_order_is_decided_in_this_method": false, "net_moment_μB_per_formula_unit": 4.0, "band_gap_with_spin_orbit_eV": 1.64, "dimensions_of_bonding": 3, "is_polar": false, "nearest_neighbours_Å": {"Pu–Cl": 2.61, "Ca–Cl": 2.75}, "neighbours": {"Ca": "6 Cl at 2.75 Å [CaCl₆ octahedron]", "Pu": "6 Cl at 2.61 Å [PuCl₆ octahedron]", "Cl": "1 Pu at 2.61 Å and 1 Ca at 2.75 Å"}, "lowest_mixture_of_other_formulas": [{"formula": "PuCl4", "space_group": "I4_1/a", "share_of_atoms": 0.625, "formation_energy_eV_per_atom": -2.027, "structure_is_by_analogy": true}, {"formula": "CaCl2", "space_group": "Pbcn", "share_of_atoms": 0.375, "formation_energy_eV_per_atom": -2.724, "structure_is_from": "the Materials Project"}], "energy_above_that_mixture_meV_per_atom": 7}, "structure": {"cell": {"a": 6.546, "c": 18.883}, "sites": [["Ca", "3a", 0, 0, 0], ["Pu", "3b", 0, 0, 0.5], ["Cl", "18f", -0.0038, 0.3183, 0.5825]], "relaxed_in": "r²SCAN+U (U = 1 eV on Pu)", "before_relaxation": {"source": "a calculated one from the Alexandria database", "space_group": "R-3", "cell": {"a": 6.771, "c": 18.573}, "sites": [["Ca", "3a", 0, 0, 0], ["Pu", "3b", 0, 0, 0.5], ["Cl", "18f", 0.0096, 0.3187, 0.5814]]}}, "notes_on_the_results": {"notes": ["The lowest orders that were compared lie within 1 meV per magnetic atom of each other, so in this method the crystal would order only below about 10 K, if at all, unless other pairs of spins couple more strongly.", "Through its 6 Cl, Ca shares corners with 6 Pu. Through its 6 Cl, Pu shares corners with 6 Ca.", "The magnetic order is undecided, since the lowest states are too close to rank with confidence.", "The gap depends on the order: in r²SCAN+U and on the same k-points, another state, with opposed spins and no net moment, has a gap that is 0.10 eV wider.", "Occupations of the f shells' natural orbitals, out of 1 for each spin, with U = 1 eV on Pu: Pu, majority 0.99 × 4, 0.19 × 2, 0.08 and minority 0.11 × 2, 0.09, 0.04 × 2, 0.03, 0.00. These 5f orbitals are found without spin–orbit coupling, which would mix them, so the real states are combinations of them.", "The electrons with a U may settle in several states, and this is the lowest that a search found in this cell.", "The band gap is indirect, from Γ to the zone-boundary point k = (0, 0, 1.5). Both edges of the gap belong to the majority spin. The least direct gap within one spin lies at Γ. Here k is in the reciprocal axes of the conventional cell."]}, "run_times": {"relaxation_and_ground_state": ["The learned potential PET-OMat, first guess at the structure, which DFT may not use (8 atoms): 12 s on 4 vCPUs (Intel Xeon).", "r²SCAN+U single point, 11 runs (spin-polarised): from 11 s (8 atoms, 25 k-points, light settings) to 80 s (16 atoms, 16 k-points, light settings) on 4 vCPUs (Intel Xeon), summing to 6.9 min.", "r²SCAN+U single point (16 atoms, 100 k-points, spin-polarised): 50 s on 16 vCPUs (Intel Xeon).", "r²SCAN+U search for the lowest filling of the orbitals, 2 runs (8 atoms, 16 k-points, spin-polarised, light settings): 13 to 44 s each on 4 vCPUs (Intel Xeon).", "r²SCAN+U relaxation (8 atoms, 50 k-points, spin-polarised, 7 steps): 28 s on 16 vCPUs (AMD EPYC).", "r²SCAN+U single point with band energies, 2 runs (8 atoms, 200 k-points, spin-polarised): 21 s (bands at 63 k-points) and 21 s (bands at 21 k-points) on 16 vCPUs (Intel Xeon).", "r²SCAN+U single point with band energies (8 atoms, 3×3×3 k-mesh, bands at 13 k-points, spin-polarised): 24 s on 4 vCPUs (Intel Xeon).", "r²SCAN+U+SOC single point with band energies, 2 runs (8 atoms, 3×3×3 k-mesh): 27 s (bands at 13 k-points) and 33 s (with a search for the band edges over many further k-points) on 16 vCPUs.", "Together these used 82 vCPU-minutes."]}}